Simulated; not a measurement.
{"formula": "La2Cu3Zn4Ga", "space_group": "P-4m2", "property": "plasma frequency and Fermi velocity", "method": {"name": "r²SCAN", "program": "The DFT code and BoltzTraP2 26.3.1", "known_error": "In our tests on 28 metals, its plasma frequencies missed the measured ones by 13% in the median and were mostly too high, most of all in the magnets Fe and FeSn, at 1.7 and 2.6 times the measured."}, "notes": ["BoltzTraP2 interpolated the bands from 680 irreducible k-points. The sums over the Fermi surface are at 300 K, without spin–orbit coupling. The plasma frequency is Drude's, unscreened. All electrons are taken to have one mean free path λ, which isn't calculated. Correlations that make electrons heavier are left out."], "values": {"plasma_frequency_eV": 3.66, "rms_fermi_velocity_1e5_m_per_s": 3.89, "resistivity_times_mean_free_path_1e-16_ohm_m2": 15.7, "lowest_plasma_frequency_eV": 2.41, "highest_plasma_frequency_eV": 4.15, "resistivity_times_mean_free_path_along_best_axis_1e-16_ohm_m2": 12.4, "resistivity_times_mean_free_path_along_worst_axis_1e-16_ohm_m2": 33.6}, "structure": {"cell": {"a": 4.304, "c": 9.992}, "sites": [["La", "2g", 0, 0.5, 0.248], ["Cu", "1a", 0, 0, 0], ["Cu", "2g", 0, 0.5, 0.6218], ["Zn", "1c", 0.5, 0.5, 0.5], ["Zn", "1d", 0, 0, 0.5], ["Zn", "2g", 0, 0.5, 0.867], ["Ga", "1b", 0.5, 0.5, 0]], "relaxed_in": "r²SCAN", "starting_structure": "a calculated one from the Alexandria database"}, "ground_state": {"method": "r²SCAN", "program": "dft", "energy_above_hull_meV_per_atom": 72, "magnetic_order": "none"}, "notes_on_the_results": {"notes": ["The plasma frequency is 4.15 eV in the ab plane and 2.41 along c, with a root mean square of 3.66. On their own k-mesh, these sums have 0.63 states per eV and atom at the Fermi level.", "The resistivity times λ is 12.4 × 10⁻¹⁶ Ω m² in the ab plane and 33.6 along c, with a harmonic mean of 15.7."]}, "run_times": {"this_property": ["r²SCAN single point with band energies (10 atoms, 256 k-points, bands at 50 k-points): 31 s on 4 vCPUs (AMD EPYC).", "r²SCAN single point with band energies, 6 runs (10 atoms, 256 k-points): from 16 s (bands at 126 k-points) to 37 s (bands at 320 k-points) on 16 vCPUs (AMD EPYC), summing to 2.8 min.", "BoltzTraP2, band interpolation and Boltzmann transport, 4 runs (10 atoms, 8 bands): from 3 s (50 irreducible k-points) to 6 s (680 irreducible k-points) on 4 vCPUs (AMD EPYC), summing to 18 s.", "Together these used 49 vCPU-minutes."]}}